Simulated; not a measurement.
{"formula": "Pd2HfSb", "space_group": "P6_3/mmc", "property": "relaxed structure and formation energy", "method": {"name": "r²SCAN", "program": "dft", "known_error": "On compounds other than oxides and halides in our tests, it missed measured formation enthalpies by 0.06 eV per atom and volumes by 1.6% on average. Its competing phases and elements may have used any of our builds. Put on one zero, their energies agreed within 0.13 meV per atom in nine of ten, but about one magnetic run in fifty ended in another state."}, "notes": ["A learned potential took the relaxation's first steps, and DFT finished it. No distortion of lower symmetry was looked for, except any that an order of spins or orbitals brings, so the crystal may be unstable against one.", "The values with spin–orbit coupling rest on a further run, with no atom moved. All the others leave it out.", "The hull is built from a list of measured and predicted phases of these elements, in the same method. Most of those were relaxed by a learned potential and then loosely by DFT, which in a few left the potential's cell as it was.", "In our tests the cohesive energies of 22 transition metals missed by 0.4 eV per atom on average, and a compound carries its elements' errors in proportion.", "The states at the Fermi level are averaged over about 0.1 eV.", "The formation energy is relative to fcc Pd (ferromagnetic in r²SCAN, unlike the real metal; the moments lower that metal by about 10 meV per Pd atom), hcp Hf and rhombohedral Sb.", "Our list of phases has no other structure of this formula, so none was compared."], "structure": {"cell": {"a": 4.431, "c": 8.695}, "sites": [["Pd", "4f", "1/3", "2/3", 0.5951], ["Hf", "2c", "1/3", "2/3", 0.25], ["Sb", "2a", 0, 0, 0]], "relaxed_in": "r²SCAN", "before_relaxation": {"source": "a guess, made by putting other elements into another crystal's structure, and relaxing or resizing it with learned potentials", "space_group": "P6_3/mmc", "cell": {"a": 4.444, "c": 8.626}, "sites": [["Pd", "4f", "1/3", "2/3", 0.5941], ["Hf", "2c", "1/3", "2/3", 0.25], ["Sb", "2a", 0, 0, 0]]}}, "values": {"formation_energy_eV_per_atom": -0.647, "energy_above_hull_meV_per_atom": 131, "cohesive_energy_eV_per_atom": 4.92, "band_gap_eV": 0.0, "states_at_fermi_level_per_eV_per_atom": 0.55, "unenhanced_sommerfeld_coefficient_mJ_per_K2_per_mol_of_atoms": 1.29, "density_g_per_cm3": 11.53, "volume_Å3_per_atom": 18.48, "magnetic_order": "none", "formation_energy_with_spin_orbit_eV_per_atom": -0.64, "band_gap_with_spin_orbit_eV": 0.0, "states_at_fermi_level_with_spin_orbit_per_eV_per_atom": 0.55, "dimensions_of_bonding": 3, "is_polar": false, "nearest_neighbours_Å": {"Pd–Sb": 2.69, "Pd–Hf": 2.89}, "neighbours": {"Pd": "3 Sb at 2.69 Å, 4 Pd (1 at 2.69 and 3 at 3.05 Å) and 4 Hf (3 at 2.89 and 1 at 3.00 Å)", "Hf": "8 Pd (6 at 2.89 and 2 at 3.00 Å) and 6 Sb at 3.36 Å", "Sb": "6 Pd at 2.69 Å and 6 Hf at 3.36 Å"}, "lowest_mixture_of_other_formulas": [{"formula": "Hf3Pd4Sb4", "space_group": "I-42m", "share_of_atoms": 0.611, "formation_energy_eV_per_atom": -0.753, "structure_is_from": "OQMD"}, {"formula": "HfPd3", "space_group": "P6_3/mmc", "share_of_atoms": 0.333, "formation_energy_eV_per_atom": -0.881, "structure_is_from": "the Materials Project"}, {"formula": "PdSb", "space_group": "P6_3/mmc", "share_of_atoms": 0.056, "formation_energy_eV_per_atom": -0.429, "structure_is_from": "the Materials Project"}], "energy_above_that_mixture_meV_per_atom": 131}, "notes_on_the_results": {"notes": ["The relaxed crystal is itself among the listed phases, one built by analogy with a form of Ni₂HfSb.", "No lower state came from starting with parallel or opposed spins."]}, "run_times": {"relaxation_and_ground_state": ["The learned potential PET-MAD, first guess at the structure, which DFT may not use (8 atoms): 14 s on 4 vCPUs (AMD EPYC).", "r²SCAN single point, 8 runs: from 8 s (8 atoms, 256 k-points, light settings) to 68 s (16 atoms, 128 k-points, spin-polarised, light settings) on 4 vCPUs (Intel Xeon), summing to 3.4 min.", "r²SCAN single point, 2 runs (16 atoms, 128 k-points, spin-polarised, light settings): 21 to 32 s each on 16 vCPUs (Intel Xeon).", "r²SCAN relaxation (8 atoms, 405 k-points, 5 steps): 26 s on 4 vCPUs (Intel Xeon).", "r²SCAN single point with band energies (8 atoms, 405 k-points, bands at 147 k-points): 37 s on 4 vCPUs (Intel Xeon).", "r²SCAN single point with density of states (8 atoms, 196 k-points, 1,568-point k-mesh for the density of states): 29 s on 4 vCPUs (Intel Xeon).", "r²SCAN+SOC single point with density of states (8 atoms, 196 k-points, 1,568-point k-mesh for the density of states): 24 s on 16 vCPUs (Intel Xeon).", "Together these used 41 vCPU-minutes."]}}